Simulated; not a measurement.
{"formula": "VFeZn2", "space_group": "I4/mmm", "property": "magnetic moments under pressure", "method": {"name": "r²SCAN, from cells of slightly less and more volume with the shape and atoms relaxed, at 0 K", "program": "dft", "known_error": "In our tests of r²SCAN on three strongly magnetic metals, the net moment's fall with pressure was within 12% of the measured one in two of them, but three times too small in YFe₂, and in 29 crystals whose d ln m/d ln V was 1 or more, another meta-GGA found no magnetic order in half, and typically differed by a factor of two in the rest."}, "notes": ["The remaining notes are on the crystal's structure and ground state.", "r²SCAN puts the magnetic metals Cr, Fe and Co too low in energy beside many of their compounds, so one that has been made can seem unstable, most of all where that element is among its competing phases.", "r²SCAN can give a metal moments that are too large, or that the real one lacks, and can choose the wrong order."], "caution": "The crystal's structure or ground state is in some doubt; see the notes after the results.", "values": {"log_moment_slope_with_log_volume": 1.95, "hydrostatic_bulk_modulus_GPa": 114}, "structure": {"cell": {"a": 4.209, "c": 11.899}, "sites": [["V", "4e", 0, 0, 0.138], ["Fe", "4d", 0, 0.5, 0.25], ["Zn", "4c", 0, 0.5, 0], ["Zn", "4e", 0, 0, 0.3704]], "relaxed_in": "r²SCAN", "starting_structure": "a calculated one from the Alexandria database"}, "ground_state": {"method": "r²SCAN", "program": "dft", "energy_above_hull_meV_per_atom": 47, "magnetic_order": "ferrimagnetic"}, "notes_on_the_results": {"notes": ["With 2% less and more volume (steps of 0.02 in ln V), and the shape and atoms relaxed, in the same magnetic order, the pressure changes by +2.42 and −2.16 GPa, which is a bulk modulus of 114 GPa. Each 1% of volume changes a by 0.25% and c by 0.50%.", "The integral of the spin density's size, which is 1.12 μB per atom, changes by −3.87% when squeezed and by +3.94% when stretched, so d ln m/d ln V is 1.95. The net moment changes by +0.044 and −0.058 μB per formula unit.", "The remaining notes are on the crystal's structure and ground state.", "The crystal's relaxation moved far from the starting structure."]}, "run_times": {"this_property": ["r²SCAN relaxation in a fixed cell, 7 runs (8 atoms, 864 k-points, spin-polarised): from 8 s (2 steps) to 18 s (4 steps) on 16 vCPUs, summing to 89 s."]}}